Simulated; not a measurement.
{"formula": "ZrB2", "space_group": "P6/mmm", "property": "vacancy", "of": {"defect": "B vacancy", "charge": 0}, "method": {"name": "r²SCAN supercell, relaxed in a fixed cell", "program": "dft", "known_error": "In 25 pure metals the vacancy's energy was 0.3 eV from the measured one on average and up to 1.1 eV off; no alloy or metallic compound was checked, and of magnetic compounds only two oxides, whose O vacancies were 0.3 and 0.9 eV too high."}, "notes": ["It is in a supercell of 81 atoms that repeats every 9.5 Å.", "In the compound the chemical potential of B is at most its element's, and wherever it is lower, the vacancy costs less by as much."], "caution": "Some of these results are doubtful; see the notes after them.", "structure": {"cell": {"a": 3.168, "c": 3.551}, "sites": [["Zr", "1a", 0, 0, 0], ["B", "2d", "1/3", "2/3", 0.5]], "relaxed_in": "r²SCAN", "starting_structure": "a measured one from the Crystallography Open Database"}, "values": {"formation_energy_with_its_atom_put_in_its_element_eV": 3.43, "the_same_with_no_atom_moved_eV": 3.66, "element_as": "α-rhombohedral B (space group R-3m)", "change_of_net_moment_muB": 0.0}, "ground_state": {"method": "r²SCAN", "program": "dft", "energy_above_hull_meV_per_atom": 0, "magnetic_order": "none"}, "notes_on_the_results": {"notes": ["Relaxing moves the nearest atoms: 3 B by 0.09 Å outwards on average.", "The defect shifts the Fermi level of so small a cell, so the energy can lie 0.5 eV above a lone defect's.", "A learned potential (PET-OMat) gave DFT its first guess, and found no other low minimum by pushing the atoms around this vacancy."]}, "run_times": {"this_property": ["The learned potential PET-OMat, relaxations of a supercell with a vacancy (80 atoms, 1 defect position): 22 s on 16 vCPUs (AMD EPYC).", "r²SCAN relaxation in a fixed cell, 2 runs (3×3×3 k-mesh, 4 steps): 74 s (81 atoms) and 84 s (80 atoms) on 16 vCPUs (AMD EPYC).", "r²SCAN single point, 4 runs (80 atoms): from 10 s (3×3×3 k-mesh) to 2.5 min (3×3×3 k-mesh, spin-polarised) on 16 vCPUs, summing to 6.1 min.", "r²SCAN single point, 2 runs (3 atoms): 2 s (9×9×9 k-mesh) and 9 s (18×18×18 k-mesh) on 4 vCPUs (AMD EPYC).", "Together these used 2.4 vCPU-hours.", "Its runs, timed or not, include those on the perfect crystal, but not any shared ones behind its element's energy."]}}